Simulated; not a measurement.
{"formula": "Ba3Ca4Sn4", "space_group": "Immm", "property": "Bader charges", "method": {"name": "r²SCAN, with Bader's analysis of the density", "program": "our DFT code", "known_error": "In our tests on over 100 crystals, our DFT code's and VASP's mean charges of an element differed by 0.01 e in the median, and by about 0.3 e at most, in perchlorates, where our DFT code's match a calculation with all the electrons."}, "notes": ["Sites are numbered by element in the order of the structure's list, and are given only where an element's atoms differ by 0.05 e or more.", "A Bader charge is not an oxidation state: in a salt it's usually smaller, and in an alloy it also counts how the atoms share the space.", "Our own script averages the atoms' charges, and gives any maximum of the density on a bond between two like atoms of a non-metal or metalloid to those atoms.", "The values leave out spin–orbit coupling."], "caution": "The crystal's structure or ground state is in some doubt; see the notes after the results.", "values": {"mean_charges_e": {"Ba": 1.17, "Ca": 1.31, "Sn": -2.18}, "charges_of_unlike_sites_e": {"Ba1": 1.29, "Ba2": 1.11, "Sn1": -1.79, "Sn2": -2.58}, "mean_basin_volumes_Å3": {"Ba": 32.8, "Ca": 17.4, "Sn": 58.9}}, "structure": {"cell": {"a": 5.335, "b": 8.456, "c": 17.888}, "sites": [["Ba", "2a", 0, 0, 0], ["Ba", "4j", 0.5, 0, 0.3899], ["Ca", "8l", 0, 0.2907, 0.326], ["Sn", "4h", 0, 0.1799, 0.5], ["Sn", "4i", 0, 0, 0.2109]], "relaxed_in": "r²SCAN", "starting_structure": "a calculated one from the Alexandria database"}, "ground_state": {"method": "r²SCAN", "program": "our DFT code", "energy_above_hull_meV_per_atom": 12, "magnetic_order": "none"}, "notes_on_the_results": {"notes": ["The remaining notes are on the crystal's structure and ground state.", "In r²SCAN, a gap as narrow as this crystal's is often half the real one, or less."]}, "run_times": {"this_property": ["Our DFT code, r²SCAN single point with Bader charges (11 atoms, 120 k-points): 27 s on 4 vCPUs (AMD EPYC)."]}}